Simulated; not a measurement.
{"formula": "BaIr2P2", "space_group": "P3_221", "property": "orbital make-up of the electronic states", "method": {"name": "r²SCAN, with Löwdin's projections of the states", "program": "our DFT code", "known_error": "In our tests on 61 crystals, our DFT code and VASP agreed within 0.05 eV on a centre and 1 point on a share nine times in ten, but another choice of orbitals often changes a share by 10 to 60% of itself, and typically moves a centre by 0.1 eV, or by 0.3 for an early metal's d and 0.7 for a metal's p."}, "notes": ["Our DFT code projects the states on free atoms' orbitals, made orthogonal by Löwdin's method, and our own script averages over energy, so counts and shares are approximate.", "A shell's centre is the mean energy of the middle 80% of its filled states, over all its element's atoms, and its marks are the means around their 10% and 90% points. Its count includes its share of the bonds, so a formally empty shell has one too.", "Energies are from the valence-band top, and states are counted down to −12 eV, or −17 for Ba 5p and P 3p. A shell may have gaps between its marks, so its centre is a mean and needn't be a level. Weight in a distant band can pull a mark far out, and the centre too.", "The shares of the highest filled and the lowest empty state are means over any states that are degenerate with them. Those within 0.3 eV can differ, since a flatter band nearby can outweigh that state.", "The rest of the states lies in shells that aren't named, such as most elements' outer s, or in no orbital, as between the atoms. Most metals' empty p shells aren't projected on, so their neighbours' counts and shares take in part of that weight.", "The empty d shell of Ba is projected on for the shares, and not for the counts.", "The d shell of Ba is wide enough to take in part of the neighbours' states, so its weight in the filled states can be too high.", "These states are calculated without spin–orbit coupling, which would split Ba 5p and Ir 5d, and could mix or swap the make-up of the band edges.", "The remaining notes are on the crystal's structure and ground state.", "The ground state's two gaps alone don't show whether spin–orbit coupling has inverted the bands.", "With spin–orbit coupling a gap in r²SCAN is usually too narrow, unless the bands are inverted, so it needn't be nearer the real one than the gap without."], "caution": "The crystal's structure or ground state is in some doubt; see the notes after the results.", "structure": {"cell": {"a": 6.851, "c": 7.23}, "sites": [["Ba", "3a", 0.4052, 0, "2/3"], ["Ir", "3a", 0.8788, 0, "2/3"], ["Ir", "3b", 0.4937, 0, "1/6"], ["P", "6c", 0.1297, 0.7909, 0.0412]], "relaxed_in": "r²SCAN", "starting_structure": "a guess, made by putting other elements into another crystal's structure, and relaxing or resizing it with learned potentials"}, "values": {"filled_shells": {"Ba 5p": {"electrons_per_atom": 6.0, "centre_eV": -13.01, "lower_mark_eV": -13.8, "upper_mark_eV": -10.6}, "Ir 5d": {"electrons_per_atom": 8.0, "centre_eV": -3.37, "lower_mark_eV": -6.0, "upper_mark_eV": -1.4}, "P 3p": {"electrons_per_atom": 3.7, "centre_eV": -4.61, "lower_mark_eV": -7.5, "upper_mark_eV": -1.2}}, "shares_within_0.3_eV_of_the_valence_band_top_percent": {"Ir 5d": 43, "P 3p": 27, "Ba 5d": 19, "the rest": 11}, "shares_within_0.3_eV_of_the_conduction_band_bottom_percent": {"Ir 5d": 45, "P 3p": 28, "Ba 5d": 11, "the rest": 16}, "shares_of_the_highest_filled_state_percent": {"Ir 5d": 42, "P 3p": 27, "Ba 5d": 20, "the rest": 10}, "shares_of_the_lowest_empty_state_percent": {"Ir 5d": 49, "P 3p": 23, "Ba 5d": 14, "the rest": 14}}, "ground_state": {"method": "r²SCAN", "program": "our DFT code", "energy_above_hull_meV_per_atom": 25, "magnetic_order": "none"}, "notes_on_the_results": {"notes": ["The highest energy at which Ba 5p holds most of the states is −12.45 eV, with no empty range between that and the next filled states.", "The remaining notes are on the crystal's structure and ground state.", "The crystal lies 25 meV per atom above another structure of this formula, one from Alexandria in space group C2/c.", "In r²SCAN, a gap as narrow as this crystal's is often half the real one, or less."]}, "run_times": {"this_property": ["Our DFT code, r²SCAN single point with density of states, 2 runs (15 atoms, 100 k-points, 800-point k-mesh for the density of states): 51 to 80 s each on 16 vCPUs (Intel Xeon).", "Of these, the runs added for the analysis of the shells (methods run: r²SCAN) used 14 vCPU-minutes.", "Of these, the runs added for the analysis of the band edges (methods run: r²SCAN) used 21 vCPU-minutes.", "A calculation may also rest on runs that weren't added for it."]}}